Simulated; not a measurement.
{"step": "Cu(P(CH3)3)(acac)* → Cu(P(CH3)3)* + acac*", "covered_by": "H*, 30 in the cell, or 16.4 a nm²", "abbreviations": {"acac": "acetylacetonate, C5H7O2"}, "face": "θ-CuAl₂(001)", "about": "Part of a network of reactions for the thermal atomic layer deposition of CuAl2 on itself. The slab was cut from the crystal at rev-vdW-DF2's lattice (a = 6.044, c = 4.870 Å), and is 7.1 Å thick, with its lowest 55% of atoms held and Al outermost. In rev-vdW-DF2 it had the lowest surface energy of 29 endings of 9 low-index faces that aren't polar, each in its smallest cell, at chemical potentials midway between those of the film's equilibria with its two neighbouring solids. In rev-vdW-DF2's tests of this slab with Cl, CO and an adatom, a finer k-mesh than the energies' moved an energy of adsorption by up to 0.07 eV (5.8%), a wider cell (where the site was the same) by 0.02 eV (1.8%), and more held layers by 0.10 eV (8.0%), where the percentages are of those energies' mean size. The film is taken to be this form of the crystal, though it may grow in another, or be amorphous.", "method": "Plane-wave PAW DFT in our DFT code. rev-vdW-DF2 made the structures and vibrations, from starts that learned potentials proposed, and r²SCAN+rVV10, optB88-vdW and RPBE are single points on those structures. optB88-vdW is close kin to rev-vdW-DF2, so their agreement shows little. RPBE has no dispersion, so it binds large fragments too weakly, to the slab and to each other. A star marks what is adsorbed. Energies are electronic, with no zero-point energy unless they say so. PET-MAD ran with D3 dispersion. The slab is Al80Cu30, with its lowest 60 atoms held, in a cell of 1.83 nm² by 27.5 Å, with a dipole correction. Its k-mesh is 2×2 shifted for structures and 3×3 for energies, which are extrapolated from a Gaussian smearing of 0.2 eV. Each energy had a search for lower electronic states. rev-vdW-DF2's also tested for a magnet, and the other methods have spin only where it found one. In a bond or a structure the slab's atoms are marked (s) and the layer's (l), and z is from the slab's highest atom under the layer alone. Atoms count as bonded within 1.22 times the sum of their covalent radii plus 0.1 Å, and hollows of different stacking aren't told apart. Wavenumbers are with the slab held still, so by the reduced mass the stretch of a bond to one of its atoms is too low, by up to about half where that atom is much the lighter. The layer is held still too, so the stretch of a heavy atom's bond to one of its light atoms can be several times too low. The layer's copies are spectators, and whatever the equation names is added to them. Every structure has that same count, which stay whole on the slab but are arranged anew, and its energy is taken against the layer alone, as its own search arranged it, which needn't be the lowest way. What is added can squeeze the spectators into the rest of a small cell, which can cost more than on a wide face at this coverage. Only a metal atom that is added, bare or in a complex, may bond to spectators, and not if one of its ligands is their like. Any other bond to one counts as another species, and so as another step. Whether such a layer would form, or last at a process's temperature, isn't tested here. Each reactant and product is at its lowest found, in a cell of its own with the whole layer. But Cu(P(CH3)3)(acac)* was sought by landing the free molecule, so a lower form may lie behind a barrier. A path may pass through such a form, and the values still count from the given one.", "the_layer_alone_in_rev-vdW-DF2": {"copies_by_their_bonds": {"H to 1 Al": 14, "H to 2 Al": 14, "H to 1 Al and 1 Cu": 2}, "copies_under_a_slab_atom": 4, "it_rebuilds_the_face": "It moves atoms of the slab by up to about 1.4 Å."}, "search": "The learned potential PET-MAD began 32 scans, tried tops in 96 further arrangements of the spectators, and refined the lowest. DFT tried 3 of its lowest paths, and a lower one may exist. Moves between sites, of the spectators too, are taken to be faster than the step.", "known_errors": ["Against 15 barriers of small molecules on Ru, Rh, Ir and NiAl, derived from measurements (three are those of functionals that match molecular beams, one of them RPBE), the mean absolute error was 0.41 eV (46% of the mean size) in rev-vdW-DF2, 0.50 (55%) in r²SCAN+rVV10, 0.35 (39%) in optB88-vdW and 0.16 (18%) in RPBE. On average rev-vdW-DF2 put the 7 from the gas 0.56 eV (77%) too low, the 5 splittings on the surface 0.29 eV (31%) too low and the 3 recombinations 0.28 eV (22%) too high. In rev-vdW-DF2, 29 differences between them of over 0.2 eV (0.87 on average) were 58% off, and 86% had the right sign. So rev-vdW-DF2 missed our pass mark (0.2 eV and 25%, with differences under 50% off and 85% right in sign). RPBE met it. Trends between faces are barely tested. No measured case had a halogen, a precursor or a large ligand, or was on Mo or a silicide.", "In all 26 whole reactions that were checked against tabulated enthalpies (of metal halides, carbonyls and RuO₄), all four methods put the way from the gaseous precursor to the film too far uphill, by a mean 1.6 to 1.9 eV a molecule (47% to 57% of the mean size). Their spread doesn't show this error, and how it's shared among the steps is unknown.", "That check is of clean faces. Among spectators only two values were checked, water's binding among O on Ru and CO's barrier to burning among O on Rh (with 0.44 of a layer, against the measured 0.5), and the mean absolute error was 0.18 eV (20% of the mean size) in rev-vdW-DF2, 0.33 (37%) in r²SCAN+rVV10, 0.18 (21%) in optB88-vdW and 0.27 (30%) in RPBE. These are too few for a pass.", "A lower arrangement may exist. A fragment that is no step's reactant has seldom had such a start.", "Of 161 random states and tops on covered faces, a search twice as long from another seed found one lower by over 0.1 eV for 29 (18%), by 1.12 eV at most, and only a higher one for 25. It found one for 1 of the 2 that had none.", "In 14 random cases with no spin in the narrower cells, VASP's r²SCAN+rVV10 gave the saddles' heights over their two ends within 0.008 eV of this program's on average (1.0% of their mean size), and 0.04 eV at worst."], "outcome": "The top is a saddle that was converged on DFT's forces, with a negative curvature along its mode. DFT relaxations from its two sides gave the structures before and after it. Those could stop at 0.05 eV/Å, so either may be a shelf and no true minimum. The Cu–O distance is already 2.25 Å in the minimum before this saddle, as such a bond is stretched in the reactant too. DFT also followed that first stretch, and its top lies 0.12 eV lower in rev-vdW-DF2, though that is no converged saddle.", "top_above_the_reactants_eV": {"covered": {"rev-vdW-DF2": 0.13, "r²SCAN+rVV10": 0.16, "optB88-vdW": 0.1, "RPBE": 0.05, "range": "0.11 eV, 100% of their mean size (0.06 eV without RPBE)"}}, "top_above_the_free_molecule_eV": {"covered": {"rev-vdW-DF2": -1.92, "r²SCAN+rVV10": -2.65, "optB88-vdW": -2.02, "RPBE": 0.78, "range": "3.43 eV, 186% of their mean size (0.73 eV without RPBE)", "signs": "differ, but only by RPBE's"}, "clean": {"rev-vdW-DF2": -3.55, "r²SCAN+rVV10": -3.79, "optB88-vdW": -3.79, "RPBE": -1.59}}, "entrance": "PET-MAD pressed the molecule through the layer onto the slab and lifted it off in several ways, and DFT relaxed only the highest point of the lowest one or two, with the height of its centre held and springs that keep its bonds from stretching far, which can raise it. A point whose layer then moved by over 0.8 Å is passed over, so the easiest way in may be lower. It lay 3.6 Å from the slab, and at -0.68 eV against the free molecule in rev-vdW-DF2. So no clear barrier over the gas was seen, but the potential may hide one further in.", "rates": {"about": "By transition-state theory, at kT/h over the highest in free energy of the top and the two sides, with no tunnelling, diffusion or count of equivalent paths. Where two fragments meet, a constant is per site, and is to be multiplied by both coverages. The adsorbate's atoms vibrate harmonically on a rigid slab, with imaginary modes and those under 50 cm⁻¹ raised to that, which understates the entropy of what is loosely bound. They leave out the layer's own vibrations and the entropy of its arrangements. The products apart have no energy here, so no rise to them is counted.", "°C": [200, 300, 400], "forward": {"rev-vdW-DF2_zero_point_change_to_the_top_eV": -0.05, "rev-vdW-DF2_prefactor_over_the_top_at_300_°C_per_s": "1.4e+13", "log10_rate_constant_per_s": {"rev-vdW-DF2": [12.2, 12.4, 12.5], "r²SCAN+rVV10": [11.9, 12.1, 12.3], "optB88-vdW": [12.5, 12.7, 12.8], "RPBE": [13.0, 13.1, 13.1], "range": [1.1, 1.0, 0.8], "range_without_RPBE": [0.6, 0.6, 0.5]}}, "from_the_gas": {"about": "Of an ideal gas that is trapped at every collision, and then either leaves or takes this step, on 15 sites a nm². It assumes a free way to where the path begins, which may be a ready hole in the layer, so the real chance may be orders of magnitude lower.", "collisions_per_site_and_s_at_10_Pa": [5200.0, 4700.0, 4400.0], "log10_chance_per_collision_if_the_way_in_is_free": {"rev-vdW-DF2": [0.0, 0.0, 0.0], "r²SCAN+rVV10": [0.0, 0.0, 0.0], "optB88-vdW": [0.0, 0.0, 0.0], "RPBE": [-17.0, -15.4, -14.3], "range": [17.0, 15.4, 14.3], "range_without_RPBE": [0.0, 0.0, 0.0]}}}, "in_rev-vdW-DF2": {"apart": {"Cu(P(CH3)3)(acac)*": "Cu to 4 Al and 1 Cu; C to 1 Al; O to 2 Al; O to 1 Al; Cu to a spectator's H"}, "along_the_path": {"before": {"eV_against_the_top_on_the_structures_mesh": -0.12, "parting_Cu1–O15_Å": 2.25, "bonded": "Cu to 4 Al and 1 Cu; C to 1 Al; O to 2 Al; O to 1 Al; Cu to a spectator's H"}, "top": {"eV_against_the_top_on_the_structures_mesh": 0.0, "parting_Cu1–O15_Å": 2.42, "bonded": "Cu to 4 Al and 1 Cu; C to 1 Al; O to 2 Al; O to 1 Al; Cu to a spectator's H"}, "after": {"eV_against_the_top_on_the_structures_mesh": -1.03, "parting_Cu1–O15_Å": 2.91, "bonded": "Cu to 4 Al and 1 Cu; C to 1 Al; O to 3 Al; O to 1 Al; Cu to a spectator's H"}}, "at_the_top": {"bonds_to_the_slab_Å": {"Cu1–Cu(s)": [2.45], "Cu1–Al(s)": [2.53, 2.65, 2.67, 2.93], "C6–Al(s)": [2.02], "O7–Al(s)": [1.83, 1.85], "O15–Al(s)": [1.79]}, "own_bonds_Å": {"C2–C6": 1.5, "C6–C8": 1.44, "C8–C10": 1.36, "C10–C11": 1.5, "C10–O15": 1.33, "Cu1–P20": 2.25, "C16–P20": 1.83, "P20–C21": 1.83, "P20–C25": 1.83}, "bader_charge_e": -2.31, "bader_charges_e": {"Cu1": -0.07, "C2": 0.01, "C6": -0.4, "O7": -1.46, "C8": -0.03, "C10": 0.58, "C11": 0.01, "O15": -1.38, "C16": -0.56, "P20": 1.57, "C21": -0.55, "C25": -0.52}, "work_function_eV": {"the_layer_alone": 5.38, "with_it": 3.82}, "wavenumbers_cm-1": "203i 40 64 69 95 103 122 127 139 150 170 180 183 199 203 214 218 221 232 238 246 251 258 271 279 342 362 386 481 505 518 588 631 654 712 723 770 775 830 835 914 933 939 939 943 984 1001 1011 1086 1199 1210 1268 1276 1294 1341 1345 1354 1394 1403 1405 1408 1410 1415 1420 1424 1426 1435 1570 2915 2928 2932 2939 2947 2976 2993 3009 3014 3015 3021 3028 3030 3035 3041 3062", "to_the_nearest_spectators_Å": ["Cu1–H(l) 1.69", "H23–H(l) 2.03", "H17–H(l) 2.05"], "structure_Å": "Cu1 0.00 0.00 0.42; C2 -2.28 4.92 1.93; H3 -3.09 5.31 1.29; H4 -2.72 4.25 2.69; H5 -1.86 5.80 2.45; C6 -1.17 4.24 1.18; O7 -2.14 2.93 0.23; C8 -0.20 3.67 2.08; H9 -0.27 3.96 3.14; C10 0.82 2.84 1.73; C11 1.96 2.48 2.63; H12 2.20 1.41 2.57; H13 2.86 3.03 2.32; H14 1.75 2.76 3.68; O15 0.80 2.29 0.52; C16 -2.55 0.50 2.81; H17 -3.34 0.22 2.10; H18 -2.87 0.23 3.83; H19 -2.38 1.58 2.75; P20 -1.00 -0.37 2.39; C21 -1.39 -2.15 2.61; H22 -1.76 -2.33 3.63; H23 -2.16 -2.47 1.89; H24 -0.48 -2.75 2.44; C25 0.04 -0.05 3.86; H26 1.02 -0.54 3.74; H27 0.19 1.03 3.99; H28 -0.46 -0.45 4.76; Cu(s) 0.10 0.21 -2.02; Al(s) -1.67 1.59 -0.92; Al(s) 1.58 1.97 -1.06; Al(s) -1.40 -1.54 -1.22; Al(s) 1.87 -1.12 -0.87; Al(s) -0.69 4.90 -0.67; Al(s) -3.52 3.64 -0.78; H(l) 1.56 -0.55 0.75; H(l) -3.75 -3.15 0.82; H(l) -4.72 -0.47 0.75"}}, "notes": ["On the clean face, the Cu–O distance is already 2.24 Å in the minimum before the saddle, which is past what counts as a bond.", "Past the top further bonds part, to give Cu(P(CH3)3)* + CH3CCHC(CH3)O* + O*, so the path doesn't end at the equation's products.", "In RPBE the reactant lies above the free molecule at this structure, so barriers and rates from that state mean little there."], "doubts": ["Some of these results are doubtful; see the notes after them."], "notes_on_the_results": {"doubts": ["Cu(P(CH3)3)(acac)*, with the layer, moves an atom of the slab by about 1.7 Å, so it doesn't simply lie on the face as that was cut.", "Cu(P(CH3)3)(acac)* is 0.26 eV higher in rev-vdW-DF2 in the lowest pose found with no bond past the usual limit.", "In rev-vdW-DF2 1 of 6 starts of Cu(P(CH3)3)(acac)* didn't stay as they were. The lowest of those became Cu(P(CH3)3)* + acac*, 0.14 eV above the given state, which may be short-lived.", "On PET-MAD 27 of 112 starts of Cu(P(CH3)3)(acac)* broke up, so it may split where it reaches the slab, as most of those starts put it in a ready hole in the layer. Its state is only the lowest that stayed whole.", "The top, with the layer, moves an atom of the slab by about 1.68 Å, so it doesn't simply lie on the face as that was cut."]}, "run_times": ["a search for a fragment's layers with the learned potential PET-MAD (153 atoms): 3,264 s on 16 vCPUs (AMD EPYC).", "anneals by molecular dynamics, and relaxations with a learned potential, and not DFT (140 atoms): 100 s on one shared H100.", "relaxations with a learned potential, and not DFT (140 atoms): 2 s on one shared H100.", "rev-vdW-DF2 relaxation of a slab in our DFT code, 5 runs (140 atoms): 81 to 377 s each on 16 vCPUs (AMD EPYC, Intel Xeon).", "rev-vdW-DF2 single point on a slab in our DFT code, with a search for lower electronic states, 4 runs (140 to 168 atoms): 38 to 267 s each on 16 vCPUs (AMD EPYC, Intel Xeon).", "a search for a fragment's poses with the learned potential PET-MAD (138 atoms): 2,880 s on 16 vCPUs (AMD EPYC).", "a search for a step's saddles with the learned potential PET-MAD, 2 runs (138 to 168 atoms): 1,628 to 3,509 s each on 16 vCPUs (AMD EPYC, Intel Xeon).", "a search for a fragment's poses among spectators with the learned potential PET-MAD (168 atoms): 4,765 s on 16 vCPUs (AMD EPYC).", "rev-vdW-DF2 search for a saddle and its ends in our DFT code, with the learned potential PET-MAD choosing the steps, 2 runs (168 atoms): 1,400 to 2,055 s each on 16 vCPUs (AMD EPYC, Intel Xeon).", "r²SCAN+rVV10 single point on a slab in our DFT code, with a search for lower electronic states, 2 runs (140 to 168 atoms): 172 to 360 s each on 16 vCPUs (AMD EPYC, Intel Xeon).", "optB88-vdW single point on a slab in our DFT code, with a search for lower electronic states, 2 runs (140 to 168 atoms): 75 to 148 s each on 16 vCPUs (AMD EPYC, Intel Xeon).", "RPBE single point on a slab in our DFT code, with a search for lower electronic states, 2 runs (140 to 168 atoms): 55 to 129 s each on 16 vCPUs (AMD EPYC, Intel Xeon).", "rev-vdW-DF2 force constants of an adsorbate by finite differences in our DFT code, 5 runs (168 atoms): 1,057 to 3,292 s each on 16 vCPUs (Intel Xeon)."]}